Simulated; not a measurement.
{"formula": "Cr2Se3S", "space_group": "P3m1", "property": "lattice thermal conductivity", "of": {"temperature_K": 300}, "method": {"name": "the phonons' Boltzmann equation with three-phonon, four-phonon and isotope scattering but none by spins, and wave-like tunnelling between branches, on forces from r²SCAN+rVV10", "program": "The DFT code, phono3py 4.13 and FourPhonon 1.3, with our own scripts for the force constants", "known_error": "In our test of r²SCAN+rVV10 near 300 K on 14 crystals of layers or chains, and none of molecules, it was typically a factor of 1.4 from the measured value, and mostly too high. None of those was a metal or a magnet, or held hydrogen."}, "notes": ["Se and S are ordered here on sites with like surroundings, over which a real sample may mix them at random. The conductivity is the ordered model's. Scattering by disorder is left out, so the disordered alloy's may be several times lower, above all where it mixes unlike masses.", "The conductivity is a mean over directions, for the perfect lattice as it is at 0 K, whether or not that survives to this temperature.", "The force constants were fitted to the forces in 46 randomly displaced supercells, without the long-range forces of Born charges, for which the crystal's gap in r²SCAN+rVV10 is too narrow.", "Across weak bonds the value is the least sure: in three layered crystals, other random supercells moved it by 11 to 24%, and the ratio of the best direction to the worst by up to 37%.", "The strongest bonds set the cubic forces' share, which says little of a loosely held atom.", "The carriers' medians are weighted by the heat that each mode carries, and that of the free path needn't be the product of the other two. These medians follow whichever modes still carry the heat, so more scattering can raise them.", "The carriers' speed along a direction is only its part that way, and the figures that name no direction are of the mean.", "Branches are counted from the lowest at each wavevector.", "The phonons' mesh has 2,205 wavevectors, and a listed mode's share of the heat is that of all its equivalent wavevectors together. The modes nearest Γ also stand for the longer waves that the mesh misses, so their shares, and those of the lowest frequencies, depend on the mesh.", "The grains' walls are taken to scatter every phonon. The values by axis within one grain include tunnelling.", "An element's sites are numbered in the order in which the structure lists them.", "The heat capacity and the diffusivity too are the vibrations' alone.", "Wavevectors q are in the reciprocal axes of the conventional cell.", "The remaining notes are on the crystal's structure and ground state.", "r²SCAN+rVV10 can choose the wrong magnetic order, or give one to a crystal that really has none."], "caution": "The crystal's structure or ground state is in some doubt; see the notes after the results.", "values": {"conductivity_W_per_m_K": 28, "conductivity_by_axis_W_per_m_K": {"a": 41, "b": 41, "c": 1.4}, "isotopically_pure_conductivity_W_per_m_K": 30, "conductivity_in_100_nm_grains_W_per_m_K": 13, "conductivity_by_axis_within_one_100_nm_grain_W_per_m_K": {"a": 20, "b": 20, "c": 0.54}, "frequency_below_which_heat_is_carried_in_100_nm_grains_cm-1": {"50%": 82, "90%": 131}, "percent_of_heat_by_the_lowest_three_branches_in_100_nm_grains": 54, "lattice_thermal_diffusivity_mm2_per_s": 14, "isochoric_heat_capacity_MJ_per_m3_K": 1.94, "heat_carriers": {"median_free_path_nm": 110, "median_speed_km_per_s": 2.8, "median_lifetime_ps": 30, "percent_of_heat_capacity_that_carries_half_the_heat": 3.7}, "heat_carriers_along_the_best_direction": {"median_speed_km_per_s": 2.5, "median_lifetime_ps": 29, "percent_of_heat_capacity_that_carries_half_the_heat": 2.3}, "heat_carriers_along_the_worst_direction": {"median_speed_km_per_s": 1.5, "median_lifetime_ps": 74, "percent_of_heat_capacity_that_carries_half_the_heat": 0.07}, "frequency_below_which_heat_is_carried_cm-1": {"50%": 70, "90%": 118}, "percent_of_heat_by_frequency_cm-1": {"0 to 20": 6, "20 to 40": 18, "40 to 60": 19, "60 to 80": 19, "80 to 100": 19, "100 to 120": 10, "120 to 140": 5, "over 140": 4}, "percent_of_heat_by_branch": {"1": 21, "2": 18, "3": 17, "4": 15, "5": 16, "6": 11, "7 to 18": 3}, "modes_that_carry_the_most_heat": [{"branch": 3, "at": "q = (1/21, 0, 0)", "equivalent_wavevectors": 6, "frequency_cm-1": 28, "speed_km_per_s": 4.8, "lifetime_ps": 230, "percent_of_heat": 4.2}, {"branch": 2, "at": "q = (1/21, 0, 0)", "equivalent_wavevectors": 6, "frequency_cm-1": 17, "speed_km_per_s": 2.9, "lifetime_ps": 360, "percent_of_heat": 2.3}, {"branch": 4, "at": "q = (1/21, 0, 1/5)", "equivalent_wavevectors": 6, "frequency_cm-1": 29, "speed_km_per_s": 4.6, "lifetime_ps": 160, "percent_of_heat": 2.3}, {"branch": 4, "at": "q = (0, 1/21, 1/5)", "equivalent_wavevectors": 6, "frequency_cm-1": 29, "speed_km_per_s": 4.6, "lifetime_ps": 140, "percent_of_heat": 2.0}, {"branch": 5, "at": "q = (1/21, 1/21, 1/5)", "equivalent_wavevectors": 12, "frequency_cm-1": 48, "speed_km_per_s": 4.4, "lifetime_ps": 51, "percent_of_heat": 1.1}, {"branch": 2, "at": "q = (0, 1/21, 1/5)", "equivalent_wavevectors": 6, "frequency_cm-1": 18, "speed_km_per_s": 2.8, "lifetime_ps": 150, "percent_of_heat": 0.8}, {"branch": 5, "at": "q = (1/21, 1/21, 2/5)", "equivalent_wavevectors": 12, "frequency_cm-1": 49, "speed_km_per_s": 4.2, "lifetime_ps": 42, "percent_of_heat": 0.7}, {"branch": 2, "at": "q = (1/21, 0, 1/5)", "equivalent_wavevectors": 6, "frequency_cm-1": 18, "speed_km_per_s": 2.7, "lifetime_ps": 130, "percent_of_heat": 0.6}], "heat_capacity_weighted_anharmonic_linewidth_percent_of_frequency": 0.62, "cubic_forces_at_classical_thermal_displacements_percent_of_harmonic": 17, "four_phonon_percent_of_heat_carrying_phonons_scattering": 5, "tunnelling_percent_of_conductivity": 0}, "structure": {"cell": {"a": 3.259, "c": 12.705}, "sites": [["Cr", "1a", 0, 0, 0], ["Cr", "1a", 0, 0, 0.4841], ["Se", "1b", "1/3", "2/3", 0.1244], ["Se", "1b", "1/3", "2/3", 0.8756], ["Se", "1c", "2/3", "1/3", 0.6109], ["S", "1c", "2/3", "1/3", 0.3748]], "relaxed_in": "r²SCAN+rVV10", "starting_structure": "a calculated one from the Open Quantum Materials Database"}, "ground_state": {"method": "r²SCAN+rVV10", "program": "dft", "energy_above_hull_meV_per_atom": 182, "magnetic_order": "antiferromagnetic"}, "notes_on_the_results": {"notes": ["The forces are those of the antiferromagnetic state that was calculated, at 0 K. Its spins then have less symmetry than the crystal, so the fit averages the force constants over their domains, and misses the harmonic forces by 6.5%. Heat that the spins carry is left out, and so is their scattering of phonons. That scattering would lower the lattice's part, above all where the spins are disordered. In our test at 300 K, MnF₂, MnO and MnTe, and NiO and Fe₂O₃ with a U, came out at 0.7 to 1.4 times their measured conductivities, but Cr₂O₃ at 3.4 times.", "The conductivity would be 6% higher without four-phonon scattering, and 18% lower in the relaxation-time approximation.", "Our own correction for the longest sound waves, which phono3py's mesh samples poorly, gives 6% of the conductivity.", "By the fitted force constants, the lowest optical mode at Γ is 22 cm⁻¹, moving the atoms mostly perpendicular to c, with 60% of its kinetic energy on Se (28% on Se3 and 17% on Se2), 29% on Cr (18% on Cr2 and 11% on Cr1) and 11% on S; and the lowest mode of the waves that double the cell, at A, is 14 cm⁻¹, moving the atoms mostly perpendicular to c, with 72% of its kinetic energy on Se (34% on Se1 and 33% on Se2) and 26% on Cr (22% on Cr1). Under 40 cm⁻¹ the fit can be off by tens of cm⁻¹, and can hide a weak instability. A mode can be low because its atoms are heavy, so these shares needn't show which atom is held most loosely.", "A separate calculation of its harmonic spectrum, by frozen waves, found no imaginary mode at its own wavevectors.", "The remaining notes are on the crystal's structure and ground state.", "A non-collinear magnetic order, of which none was calculated, is likely to be lower.", "In its magnetic order, a distortion strains the crystal by up to 0.8% and shifts atoms by up to 0.02 Å, which is averaged out in the structure that is given.", "Calculated moments can open a gap as narrow as this crystal's in one that is really a metal, as r²SCAN's do in TaSe₂, though a real gap may also be wider."]}, "run_times": {"this_property": ["Drawing of randomly displaced supercells: 2 s on 4 vCPUs (AMD EPYC).", "r²SCAN+rVV10 single point, 50 runs (spin-polarised): from 76 s (72 atoms, 12 k-points) to 11 min (120 atoms, 36 k-points) on 16 vCPUs (AMD EPYC), summing to 2.6 h.", "phono3py and FourPhonon, phonon Boltzmann transport with three-phonon scattering and randomly sampled four-phonon processes, after a fit of force constants to given forces (6 atoms, 2,205 three-phonon q-points): 4.3 min on 16 vCPUs (AMD EPYC).", "Together these used 42 vCPU-hours."]}}